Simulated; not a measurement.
{"series": "Cr on B's site in BAs, at each charge, as a scatterer of heat", "what_changes": "the charge", "about": "These values are gathered from the members' own records, and the series may have further members that aren't given here. A pair of members is compared in the methods that have both. The methods disagree on it if two put it in opposite orders, each by more than any stated margin, and it's otherwise too close to tell if one is within that margin. Signs are counted likewise. A percentage is null where the mean size is within the margin. Agreement between methods doesn't show that they're right.", "quantities": [{"quantity": "the thermal resistivity that 1e20 defects per cm³ add at 300 K, in m K/kW", "methods_and_checks": ["Each value is from VASP's force constants in that method, our T-matrix for one defect, and phono3py's Boltzmann equation, with our own sum over the three lowest branches. HSE06 and PBEsol take part of their force constants from r²SCAN, so the three aren't independent. Scattering by free carriers is left out, and for dopants that give them the measured added resistivity is typically four times r²SCAN's. For other impurities r²SCAN's is typically off by a factor of 1.6, either way. Both missed our pass mark of 1.5. Defects nearly always lower the conductivity, so the tally of signs says little here."], "members": [{"member": "a charge of +1", "r²SCAN": 7.67, "HSE06": 7.92, "PBEsol": 7.69}, {"member": "a charge of 0", "note": "It's rough in r²SCAN and PBEsol, for a reason that its own record gives.", "r²SCAN": 15.5, "PBEsol": 15.4}], "agreement": {"all methods": {"on_each_member's_sign": {"agree": 2, "disagree": 0}, "on_each_pair's_order": {"agree": 1, "disagree": 0}}, "PBEsol against r²SCAN": {"on_each_member's_sign": {"agree": 2, "disagree": 0}, "on_each_pair's_order": {"agree": 1, "disagree": 0}, "mean_difference": -0.04, "mean_absolute_difference_as_percent_of_the_mean_size": 0.5, "mean_absolute_difference_in_changes_between_members_as_percent_of_their_mean_size": 1.5}}}, {"quantity": "the fall in the conductivity, as a mean over directions, at 300 K with 1e20 defects per cm³, in per cent", "methods_and_checks": ["Each value is from VASP's force constants in that method, our T-matrix for one defect, and phono3py's Boltzmann equation, with our own sum over the three lowest branches. HSE06 and PBEsol take part of their force constants from r²SCAN, so the three aren't independent. Scattering by free carriers is left out, and for dopants that give them the measured added resistivity is typically four times r²SCAN's. For other impurities r²SCAN's is typically off by a factor of 1.6, either way. Both missed our pass mark of 1.5. Defects nearly always lower the conductivity, so the tally of signs says little here."], "members": [{"member": "a charge of +1", "r²SCAN": 91.7, "HSE06": 92.8, "PBEsol": 90.6}, {"member": "a charge of 0", "note": "It's rough in r²SCAN and PBEsol, for a reason that its own record gives.", "r²SCAN": 95.7, "PBEsol": 95.1}], "agreement": {"margin": 1.0, "all methods": {"on_each_member's_sign": {"agree": 2, "disagree": 0}, "on_each_pair's_order": {"agree": 1, "disagree": 0}}, "PBEsol against r²SCAN": {"on_each_member's_sign": {"agree": 2, "disagree": 0}, "on_each_pair's_order": {"agree": 1, "disagree": 0}, "mean_difference": -0.85, "mean_absolute_difference_as_percent_of_the_mean_size": 0.9, "mean_absolute_difference_in_changes_between_members_as_percent_of_their_mean_size": 12.5}}}, {"quantity": "the guest's mean stiffness against being moved alone, as a change in per cent from that of the atom that it replaces", "methods_and_checks": ["Each value is from VASP's force constants in that method, our T-matrix for one defect, and phono3py's Boltzmann equation, with our own sum over the three lowest branches. HSE06 and PBEsol take part of their force constants from r²SCAN, so the three aren't independent. Scattering by free carriers is left out, and for dopants that give them the measured added resistivity is typically four times r²SCAN's. For other impurities r²SCAN's is typically off by a factor of 1.6, either way. Both missed our pass mark of 1.5."], "members": [{"member": "a charge of +1", "r²SCAN": 3.0, "HSE06": -8.0, "PBEsol": 1.0}, {"member": "a charge of 0", "note": "It's rough in r²SCAN and PBEsol, for a reason that its own record gives.", "r²SCAN": -1.0, "PBEsol": -3.0}], "agreement": {"margin": 2.0, "all methods": {"on_each_member's_sign": {"agree": 0, "disagree": 1, "too_close_to_tell": 1}, "on_each_pair's_order": {"agree": 1, "disagree": 0}}, "PBEsol against r²SCAN": {"on_each_member's_sign": {"agree": 0, "disagree": 0, "too_close_to_tell": 2}, "on_each_pair's_order": {"agree": 1, "disagree": 0}, "mean_difference": -2.0, "mean_absolute_difference_as_percent_of_the_mean_size": null, "mean_absolute_difference_in_changes_between_members_as_percent_of_their_mean_size": 0.0}}}]}